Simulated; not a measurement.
{"material": "amorphous SiO₂/largely crystalline HfO₂ with an oxide layer of 50% Tb and 50% W", "family": "dipole layers between amorphous silica and largely crystalline hafnia", "design": {"dopant": "W", "codopant": "Tb", "share": 50}, "added_cations_1e14_per_cm2": {"Tb": 3.63, "W": 3.63}, "method": "Learned potentials made this structure. NEP89 quenched the two films, and PET-MAD relaxed them, and then, with every mass set to 25 u, melted the middle of the stack at 5000 K, held it at 3200 K for 4.5 ps, cooled it to 1400 K in 9 ps and then to 100 K, and relaxed it. r²SCAN in our DFT code at 500 eV (PAW, Γ point, dipole correction) then relaxed it for up to 12 steps, towards 0.12 eV/Å. Atoms tagged 0 stayed where the potentials put them, and those tagged 2 moved as one body. The undoped stacks' and crystalline oxides' values were calculated beforehand in our DFT code, with the same PAW files. A threshold shift is the vacuum step of a blank, which is the same stack with a layer of HfO₂, less this stack's. The learned potential is poor for open 4f shells, so it melted Y in place of Tb, and only the DFT relaxation tells the two apart. There Tb is trivalent, with its 4f electrons held in the core, so their levels are left out of the gap.", "check_against_measurements": "This method missed its check: for six elements, differences between mean shifts were 0.32 V off, where 0.25 was allowed and predicting no change gives 0.44. That supports a large change's direction, and not its size. The other quantities are unchecked. No measured shift was compared for Tb. No measured shift was compared for W.", "limits": "There is no silicon channel, gate metal or fixed charge, and the layer was put at the interface by hand. The potentials have no explicit long-range electrostatics. PET-MAD's energies favour large dipoles more than r²SCAN's do, so it probably exaggerates differences between layers. The slab's free faces can set its gap. The melt's height is fixed by an assumed volume for each oxide, which the added thickness mostly repeats.", "note": "This is one small glass. Its step scatters from glass to glass by 0.6 to 1.2 V, depending on the layer, so only the mean of many is a prediction. A state's shares are as our DFT code divides it among the atoms, and another division would give other shares.", "caution": "Some of these results are doubtful; see the notes after them.", "zero_of_the_shifts": "The blank only adds HfO₂ to HfO₂, which should shift nothing, yet its vacuum step lies 0.26 ± 0.05 V from that of the stack with no layer, for an unknown cause. So the zero of these shifts is unsure by about that much, and those from the blank were mostly more negative than the measured ones. This layer's mean shift is negative from the blank and positive from the stack with no layer, so the calculation doesn't show which way it moves a threshold.", "threshold_shift_of_all_cells_V": {"mean": -0.208, "standard_error": 0.063, "cells": 125, "mean_from_the_stack_with_no_layer": 0.048}, "r2SCAN": {"vacuum_step_hafnia_less_silica_eV": -0.89, "slab_gap_eV": 3.618, "highest_filled_state_shares": {"Si": 0.0, "O": 0.95, "Hf": 0.05, "W": 0.0, "Tb": 0.0}, "lowest_empty_state_shares": {"Si": 0.01, "O": 0.41, "Hf": 0.01, "W": 0.54, "Tb": 0.03}, "threshold_shift_V": 0.269, "largest_force_left_eV_per_angstrom": 0.096, "dopants": {"Tb": {"effective_coordination_number": 6.11, "oxygen_bond_angstrom": 2.319, "share_of_its_oxygens_on_Si": 0.29, "share_of_its_oxygens_on_Hf": 0.58}, "W": {"effective_coordination_number": 4.02, "oxygen_bond_angstrom": 1.804, "share_of_its_oxygens_on_Si": 0.35, "share_of_its_oxygens_on_Hf": 0.18}}, "Si_O_Si_bridges": 42, "oxygens_on_one_Si": 12, "O_O_bonds": 0}, "structure_from_the_learned_potentials": {"cell_angstrom": [10.5, 10.5, 30.0], "elements": "Si O O Si Si O O O O Si O O O Si O Si O Si O O O O Si O Si Si Si Si O O Si O O O Si Si Si Si O O O O Si O O O Si O O O O O O O O Si O O O O O O O O O Si O Si O Si O Si O O O Hf O O Hf O Hf Hf Hf O O Hf Hf O Hf O O O Hf O Hf O O O O O Hf Hf O O Hf O Hf O O O O O O Hf Hf O O Hf O O O O O Hf O Hf O O O Hf O Hf O O O Hf Hf O O Hf O O O O O W O Tb W O O Tb O O O O O O Tb O W O W O O O O Tb O O", "tags": "01111010111010101101110001110011001101001000010100111111110111100010000121221121212121122221121111212221221111211112212212112222221221121211212111111111111111111111111111", "positions_angstrom": [[6.169, 8.598, 8.475], [9.562, 5.273, 17.67], [9.849, 3.165, 9.875], [9.361, 0.181, 11.374], [7.6, 4.463, 13.082], [3.147, 6.063, 6.716], [4.266, 9.178, 11.485], [7.966, 6.501, 5.973], [5.516, 7.91, 9.755], [7.915, 7.972, 12.173], [0.602, 5.878, 20.095], [3.481, 0.656, 8.136], [6.385, 4.567, 12.034], [1.668, 5.991, 7.406], [6.311, 7.858, 12.346], [1.436, 3.488, 6.107], [0.441, 10.331, 11.454], [8.924, 1.858, 13.91], [7.749, 8.847, 8.666], [8.404, 0.893, 15.072], [5.088, 1.39, 10.122], [8.198, 7.171, 10.768], [9.06, 3.06, 6.453], [9.16, 4.525, 7.097], [2.323, 1.757, 8.323], [10.162, 4.212, 11.11], [4.817, 4.949, 12.227], [0.934, 7.057, 10.131], [2.502, 4.258, 5.094], [5.231, 5.897, 5.316], [8.797, 7.823, 9.402], [8.928, 4.63, 12.142], [0.892, 1.212, 8.845], [1.892, 6.64, 8.886], [5.088, 7.803, 11.292], [10.493, 4.149, 16.927], [6.396, 6.218, 6.46], [1.228, 9.077, 12.126], [6.425, 4.864, 7.397], [9.197, 1.808, 7.486], [7.134, 5.414, 14.38], [5.918, 7.503, 7.316], [6.14, 3.351, 6.82], [2.119, 2.193, 6.771], [5.834, 2.175, 7.89], [2.845, 2.6, 9.648], [3.899, 4.96, 5.743], [1.846, 7.915, 11.162], [10.445, 3.09, 5.512], [4.702, 3.563, 6.071], [4.098, 5.224, 16.497], [3.576, 1.197, 12.106], [0.287, 5.64, 10.63], [0.713, 3.483, 12.162], [4.395, 6.342, 11.506], [3.889, 2.226, 10.87], [4.067, 3.67, 11.593], [9.031, 0.66, 9.862], [7.493, 2.953, 5.938], [1.668, 5.568, 13.538], [8.359, 9.496, 11.81], [10.319, 8.237, 9.808], [1.553, 4.213, 17.373], [9.209, 6.753, 8.304], [0.376, 6.528, 6.486], [5.028, 0.92, 8.554], [9.009, 1.392, 12.374], [9.854, 1.72, 8.968], [5.696, 10.062, 8.054], [9.309, 6.097, 6.856], [1.32, 4.409, 7.467], [3.802, 10.182, 12.656], [7.323, 10.198, 23.088], [7.176, 1.113, 19.049], [2.07, 2.463, 24.854], [5.574, 3.834, 23.379], [8.519, 7.489, 13.584], [4.988, 7.65, 15.373], [3.825, 6.418, 24.482], [0.413, 0.664, 19.308], [2.073, 3.833, 23.381], [5.606, 10.238, 19.444], [9.073, 9.084, 23.381], [5.573, 1.064, 20.966], [5.576, 5.272, 24.905], [7.289, 2.371, 20.737], [0.198, 7.718, 20.716], [7.322, 7.672, 22.897], [0.325, 6.419, 24.482], [0.32, 7.671, 22.897], [9.073, 7.714, 24.854], [3.84, 9.083, 19.278], [2.302, 0.019, 18.833], [5.575, 0.023, 24.904], [2.014, 4.642, 19.413], [3.144, 9.419, 16.691], [7.299, 9.011, 19.275], [7.493, 3.874, 19.277], [2.07, 7.713, 24.856], [9.074, 8.931, 21.265], [2.072, 9.083, 23.383], [7.325, 6.419, 24.481], [3.818, 7.671, 22.898], [4.054, 1.074, 18.81], [0.323, 1.17, 24.479], [0.323, 10.197, 23.091], [0.396, 2.013, 20.81], [5.758, 6.553, 20.184], [2.308, 1.022, 20.71], [0.258, 3.403, 19.403], [0.319, 2.421, 22.895], [0.059, 8.724, 19.062], [10.449, 2.188, 14.429], [9.098, 10.178, 19.354], [7.234, 7.717, 20.797], [9.073, 0.022, 24.905], [3.817, 2.421, 22.895], [9.258, 4.781, 19.706], [0.325, 4.948, 23.092], [2.074, 0.022, 24.905], [2.156, 3.586, 21.204], [5.571, 2.464, 24.85], [9.048, 3.602, 21.328], [3.889, 7.649, 20.671], [2.076, 5.271, 24.906], [3.824, 1.17, 24.48], [9.07, 2.464, 24.85], [3.824, 4.947, 23.091], [5.571, 7.714, 24.853], [9.074, 3.835, 23.379], [8.509, 8.392, 15.87], [7.324, 1.17, 24.478], [3.823, 10.197, 23.091], [1.794, 1.206, 17.2], [4.286, 1.137, 15.682], [5.573, 9.085, 23.38], [3.935, 2.296, 20.709], [7.319, 2.423, 22.894], [5.562, 3.6, 21.174], [10.476, 1.046, 16.316], [9.074, 5.273, 24.905], [2.046, 8.478, 21.203], [7.324, 4.95, 23.089], [3.263, 6.175, 19.529], [10.38, 4.609, 15.319], [9.938, 8.458, 14.759], [5.705, 3.118, 17.123], [3.512, 2.83, 16.846], [1.103, 4.01, 13.942], [4.78, 9.902, 13.929], [9.014, 1.133, 20.853], [7.273, 1.65, 16.919], [8.758, 6.488, 20.533], [9.09, 0.223, 17.438], [3.725, 3.561, 19.05], [7.854, 3.09, 13.908], [5.536, 8.934, 21.241], [5.895, 10.081, 17.061], [5.559, 4.82, 18.709], [9.604, 2.796, 16.971], [4.572, 9.909, 15.829], [6.562, 5.947, 16.846], [5.316, 5.93, 15.438], [4.61, 5.176, 13.839], [2.47, 3.249, 14.726], [0.21, 7.103, 15.496], [2.347, 9.671, 13.112], [8.548, 6.211, 15.916], [0.142, 8.333, 13.01], [0.398, 9.901, 15.231]]}, "structure_after_r2SCAN": {"cell_angstrom": [10.5, 10.5, 30.0], "elements": "Si O O Si Si O O O O Si O O O Si O Si O Si O O O O Si O Si Si Si Si O O Si O O O Si Si Si Si O O O O Si O O O Si O O O O O O O O Si O O O O O O O O O Si O Si O Si O Si O O O Hf O O Hf O Hf Hf Hf O O Hf Hf O Hf O O O Hf O Hf O O O O O Hf Hf O O Hf O Hf O O O O O O Hf Hf O O Hf O O O O O Hf O Hf O O O Hf O Hf O O O Hf Hf O O Hf O O O O O W O Tb W O O Tb O O O O O O Tb O W O W O O O O Tb O O", "tags": "01111010111010101101110001110011001101001000010100111111110111100010000121221121212121122221121111212221221111211112212212112222221221121211212111111111111111111111111111", "positions_angstrom": [[6.169, 8.598, 8.475], [9.296, 5.257, 17.558], [9.781, 3.179, 9.83], [9.3, 0.161, 11.352], [7.513, 4.525, 13.049], [3.147, 6.063, 6.716], [4.215, 9.208, 11.392], [7.966, 6.501, 5.973], [5.505, 7.89, 9.733], [7.849, 7.938, 12.135], [0.281, 5.648, 19.985], [3.481, 0.656, 8.136], [6.367, 4.762, 11.944], [1.668, 5.991, 7.406], [6.247, 7.86, 12.306], [1.436, 3.488, 6.107], [0.377, 10.321, 11.508], [8.702, 1.892, 13.801], [7.749, 8.847, 8.666], [8.222, 0.955, 15.002], [5.084, 1.39, 10.119], [8.16, 7.141, 10.737], [9.06, 3.06, 6.453], [9.16, 4.525, 7.097], [2.323, 1.757, 8.323], [10.099, 4.232, 11.056], [4.775, 4.99, 12.169], [0.908, 7.067, 10.11], [2.502, 4.258, 5.094], [5.231, 5.897, 5.316], [8.784, 7.817, 9.397], [8.923, 4.622, 12.182], [0.892, 1.212, 8.845], [1.892, 6.64, 8.886], [5.021, 7.817, 11.254], [10.215, 4.201, 16.732], [6.396, 6.218, 6.46], [1.184, 9.048, 12.119], [6.425, 4.864, 7.397], [9.197, 1.808, 7.486], [7.034, 5.41, 14.373], [5.918, 7.503, 7.316], [6.14, 3.351, 6.82], [2.119, 2.193, 6.771], [5.834, 2.175, 7.89], [2.853, 2.628, 9.614], [3.899, 4.96, 5.743], [1.825, 7.918, 11.135], [10.445, 3.09, 5.512], [4.702, 3.563, 6.071], [3.803, 5.225, 16.436], [3.506, 1.202, 12.058], [0.208, 5.663, 10.574], [0.695, 3.496, 12.037], [4.29, 6.378, 11.481], [3.877, 2.233, 10.846], [4.103, 3.671, 11.543], [9.035, 0.628, 9.824], [7.493, 2.953, 5.938], [1.491, 5.64, 13.448], [8.324, 9.455, 11.792], [10.296, 8.255, 9.797], [1.249, 4.167, 17.238], [9.209, 6.753, 8.304], [0.376, 6.528, 6.486], [5.028, 0.92, 8.554], [8.848, 1.382, 12.287], [9.854, 1.72, 8.968], [5.696, 10.062, 8.054], [9.309, 6.097, 6.856], [1.32, 4.409, 7.467], [3.759, 10.184, 12.589], [7.03, 10.032, 22.903], [6.92, 0.906, 18.882], [1.776, 2.296, 24.669], [5.28, 3.668, 23.194], [8.476, 7.415, 13.522], [4.739, 7.594, 15.283], [3.532, 6.252, 24.296], [0.247, 0.119, 19.358], [1.78, 3.666, 23.196], [5.352, 10.084, 19.278], [8.779, 8.918, 23.196], [5.325, 0.914, 20.822], [5.282, 5.106, 24.72], [7.043, 2.171, 20.557], [-0.136, 7.527, 20.493], [7.028, 7.506, 22.712], [0.032, 6.253, 24.296], [0.027, 7.505, 22.712], [8.78, 7.548, 24.67], [3.602, 8.918, 19.092], [2.141, -0.137, 18.633], [5.282, -0.144, 24.719], [1.721, 4.465, 19.29], [2.87, 9.327, 16.605], [6.995, 8.811, 19.061], [7.269, 3.572, 18.967], [1.777, 7.546, 24.672], [8.77, 8.758, 21.092], [1.779, 8.917, 23.198], [7.032, 6.253, 24.296], [3.524, 7.505, 22.713], [3.858, 0.953, 18.659], [0.03, 1.004, 24.294], [0.03, 10.031, 22.906], [0.185, 1.715, 20.648], [5.442, 6.423, 20.052], [2.118, 0.868, 20.528], [-0.007, 3.126, 19.277], [0.026, 2.255, 22.71], [-0.586, 8.279, 18.78], [10.221, 2.294, 14.288], [8.795, 9.963, 19.132], [6.955, 7.555, 20.622], [8.78, -0.144, 24.72], [3.523, 2.255, 22.71], [8.989, 4.562, 19.547], [0.032, 4.782, 22.907], [1.78, -0.145, 24.72], [1.897, 3.405, 21.047], [5.277, 2.298, 24.665], [8.679, 3.449, 21.159], [3.591, 7.506, 20.509], [1.783, 5.105, 24.721], [3.53, 1.004, 24.294], [8.777, 2.298, 24.666], [3.53, 4.781, 22.906], [5.278, 7.547, 24.668], [8.78, 3.669, 23.194], [8.345, 8.575, 15.674], [7.031, 1.004, 24.293], [3.529, 10.031, 22.906], [1.508, 1.174, 17.16], [3.858, 1.026, 15.516], [5.279, 8.919, 23.195], [3.693, 2.153, 20.533], [7.025, 2.257, 22.709], [5.318, 3.478, 20.932], [10.274, 1.095, 16.14], [8.781, 5.106, 24.72], [1.719, 8.316, 20.96], [7.031, 4.784, 22.904], [2.959, 5.997, 19.437], [10.121, 4.721, 15.161], [9.842, 8.485, 14.666], [5.415, 3.12, 16.874], [3.245, 2.79, 16.67], [0.893, 4.088, 13.824], [4.755, 9.886, 13.835], [8.766, 0.958, 20.63], [7.155, 1.826, 16.891], [8.412, 6.251, 20.366], [8.99, 0.284, 17.347], [3.436, 3.414, 18.878], [7.585, 3.068, 13.738], [5.262, 8.79, 21.067], [5.606, 10.048, 16.908], [5.282, 4.678, 18.656], [9.339, 2.841, 16.774], [4.297, 9.841, 15.707], [6.313, 5.924, 16.816], [5.076, 5.876, 15.418], [4.502, 5.113, 13.778], [2.233, 3.314, 14.63], [0.072, 7.214, 15.578], [2.324, 9.643, 13.083], [8.299, 6.386, 15.908], [0.123, 8.227, 12.965], [0.245, 10.004, 15.005]]}, "notes_on_the_results": {"known_limit": "Where our DFT code holds a lanthanide's 4f shell in the core, it uses pslibrary's PAW files with an added f projector. That projector was set by agreement with VASP, so a repeat in VASP isn't wholly independent. "}, "run_times": ["melt and quench of 2 cells with the learned potential PET-MAD, 64 runs (170 atoms): 2,822 to 5,839 s each on 4 vCPUs (AMD EPYC, Intel Xeon).", "r²SCAN relaxation in our DFT code, 128 runs (170 atoms): 163 to 1,241 s each on 16 vCPUs (AMD EPYC, Intel Xeon).", "HSE06 single point in our DFT code, 3 runs (170 atoms): 606 to 1,069 s each on 16 vCPUs (AMD EPYC, Intel Xeon)."]}